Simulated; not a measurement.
{"material": "K₀.₅Na₀.₅SbO₃/SrTiO₃ on SrTiO₃(001)", "family": "junctions of perovskite oxides", "design": {"substrate": "SrTiO3", "face": "001", "first": "K0.5Na0.5SbO3", "second": "SrTiO3"}, "junction": "K₀.₅Na₀.₅SbO₃/SrTiO₃ on SrTiO₃(001)", "structure": "perovskite", "substrate": "SrTiO₃", "face": "(001)", "method": {"program": "dft", "version": "0.2.0 for most permittivities and relaxations of superlattices", "settings": "PAW at 520 eV. Each layer is relaxed in r²SCAN as a strained bulk crystal. Its band edges are those of a dielectric-dependent hybrid, which is PBE0 with its share of exact exchange set once to the inverse of the layer's electronic permittivity in r²SCAN. r²SCAN adds the shifts from a finer k-mesh and from spin–orbit coupling. The potentials at the atoms of an r²SCAN superlattice line up the two layers, whose middles are held while the interfaces relax, and the barriers are the mean of its two interfaces'."}, "check_against_measurements": {"summary": "The barrier for holes was compared with five measured junctions (Schafranek et al., 2011; Treske et al., 2015; Baniecki et al., 2017; Kim et al., 2019; Hoffmann et al., 2026), which are too few for a verdict. Two of the five are photoemission values that their authors think 0.3 and 0.4 eV too small, and two more junctions were left out since laboratories disagree. Its mean error was 0.58 eV in a value, more than the measured values' mean size of 0.34 eV, and 0.43 eV in a change between two junctions, which beats predicting no change (0.73 eV) only through one of the five. Two barriers calculated as 1.1 eV were measured as 0.16 and 0.30 eV, and one calculated as −0.54 eV as 0.15 eV. HSE06, which hadn't been chosen beforehand, did better on the same five, with 0.37 eV in a value and 0.16 eV in a change. The barrier for electrons did worse than predicting no change, with a mean error of 1.2 eV on six junctions, whose values were derived from valence offsets and gaps, or from tunnelling fits that their authors call underestimates (Kim et al., 2017 and 2019; Cho et al., 2021). Alloys and the gaps are unchecked.", "properties": {"barrier for holes": {"bar": "missed, with too few cases, an error in a change of 0.43 eV, against a bar of 0.35 and 0.73 for predicting no change, and an error in a value of 0.58 eV, against a bar of 0.17", "least_change_taken_as_resolved": "0.75 eV"}}, "failed": {"barrier for electrons": "an error in a change of 0.83 eV, against a bar of 0.13 and 0.27 for predicting no change"}}, "warnings": "An alloy is one small ordered cell, the interfaces are undoped, and the atoms don't vibrate. Whether a layer could be grown, or would relax its strain, separate or take another structure, is untested. Each bulk layer keeps a centre of inversion, so a ferroelectric is calculated unpolarised. The superlattice's free planes can polarise. In five junctions with a titanate, barring their moves in the plane changed the r²SCAN line-up by up to 0.05 eV. Relaxed in the DFT code's r²SCAN, eleven alloys' lattice constants lay from 0.1% below to 0.8% above the interpolated ones, so an alloy's strains can be out by that much. Two B cations in equal amounts are in rock-salt order, whose gap may be far from a random alloy's. The layers share an AO plane at one interface and a BO₂ plane at the other, and the barriers are the mean of the two. Those planes leave no charge even where the cations' valences differ, so any electron gas is left out.", "definitions": "The barrier for electrons is the second layer's conduction edge less the first's, and that for holes is the first's valence edge less the second's. Of the four methods, the last is the result, and the only one that the check against measurements speaks of. The substrate only sets the lattice in the plane. Strain is positive under tension, against a lattice that in an alloy is interpolated linearly between calculated ones.", "barriers_from_the_first_layer_into_the_second_eV": {"r²SCAN": {"electrons": 1.612, "holes": -0.434}, "HSE06": {"electrons": 2.073, "holes": -0.622}, "dielectric-dependent hybrid": {"electrons": 1.889, "holes": -0.967}, "that hybrid with spin–orbit coupling": {"electrons": 1.877, "holes": -0.97}}, "calculated_alignment": "staggered (type II)", "layers": [{"material": "K₀.₅Na₀.₅SbO₃", "is_an_ordered_model_of_an_alloy": true, "strains_along_the_cell_vectors_in_the_plane_percent": [0.15, 0.15], "principal_strains_in_the_plane_percent": [0.15, 0.15], "strain_along_the_growth_percent": 0.66, "mean_bonds_A": {"Sb–O": 1.982}, "mean_B_O_B_angles_degrees": {"in the plane": 162.1, "across the plane": 162.2}, "electronic_permittivity_r2scan": 4.2, "share_of_exact_exchange": 0.238, "orbitals_of_the_edges_r2scan": {"valence": {"O 2p": 0.999}, "conduction": {"O 2s": 0.151, "O 2p": 0.489, "Sb 5s": 0.33, "K 4s": 0.013, "Na 3s": 0.015}}, "gap_eV": {"r²SCAN": 1.127, "HSE06": 1.933, "dielectric-dependent hybrid": 2.535, "that hybrid with spin–orbit coupling": 2.54}, "structure_before_relaxing_A": {"symbols": ["O", "O", "O", "O", "O", "O", "O", "O", "O", "O", "O", "O", "Sb", "Sb", "Sb", "Sb", "K", "Na", "K", "Na"], "cell": [[5.524, 0.0, 0.0], [0.0, 5.524, 0.0], [0.0, 0.0, 7.794219]], "positions": [[1.2429, 1.5191, -0.194851], [4.0049, 1.2429, 0.194851], [1.5191, 4.2811, -0.194851], [4.2811, 4.0049, 0.194851], [0.276207, 0.0, 1.948555], [2.485793, 2.762, 1.948555], [1.2429, 1.5191, 4.09196], [4.0049, 1.2429, 3.702259], [1.5191, 4.2811, 4.09196], [4.2811, 4.0049, 3.702259], [-0.276207, 0.0, 5.845665], [3.038207, 2.762, 5.845665], [0.0, 0.0, 0.0], [2.762, 2.762, 0.0], [0.0, 0.0, 3.89711], [2.762, 2.762, 3.89711], [2.762, 0.0, 1.948555], [0.0, 2.762, 1.948555], [2.762, 0.0, 5.845665], [0.0, 2.762, 5.845665]]}, "structure_after_relaxing_A": {"symbols": ["O", "O", "O", "O", "O", "O", "O", "O", "O", "O", "O", "O", "Sb", "Sb", "Sb", "Sb", "K", "Na", "K", "Na"], "cell": [[5.524, 0.0, 0.0], [0.0, 5.524, 0.0], [0.0, 0.0, 7.852325]], "positions": [[1.184198, 1.577803, 7.568361], [3.987895, 1.225893, 1e-06], [1.536105, 4.298107, 7.852324], [4.339802, 3.946197, 0.283964], [0.14879, 0.268087, 1.963081], [2.493908, 2.613235, 1.963081], [1.184198, 1.577803, 4.210126], [3.987895, 1.225893, 3.926161], [1.536105, 4.298107, 3.926164], [4.339802, 3.946197, 3.642199], [5.37521, -0.268087, 5.889244], [3.030092, 2.910765, 5.889244], [-0.0, -0.0, -0.0], [2.762, 2.762, -0.0], [-0.0, -0.0, 3.926163], [2.762, 2.762, 3.926163], [2.805374, -0.043367, 1.963081], [0.057631, 2.704575, 1.963081], [2.718626, 0.043367, 5.889244], [-0.057631, 2.819425, 5.889244]]}}, {"material": "SrTiO₃", "is_an_ordered_model_of_an_alloy": false, "strains_along_the_cell_vectors_in_the_plane_percent": [0.0, 0.0], "principal_strains_in_the_plane_percent": [0.0, 0.0], "strain_along_the_growth_percent": -0.07, "mean_bonds_A": {"Ti–O": 1.955}, "mean_B_O_B_angles_degrees": {"in the plane": 174.8, "across the plane": 172.7}, "electronic_permittivity_r2scan": 5.65, "share_of_exact_exchange": 0.177, "orbitals_of_the_edges_r2scan": {"valence": {"O 2p": 0.995, "Ti 3d": 0.005}, "conduction": {"Ti 3d": 1.0}}, "gap_eV": {"r²SCAN": 2.306, "HSE06": 3.384, "dielectric-dependent hybrid": 3.457, "that hybrid with spin–orbit coupling": 3.447}, "structure_before_relaxing_A": {"symbols": ["O", "O", "O", "O", "O", "O", "O", "O", "O", "O", "O", "O", "Ti", "Ti", "Ti", "Ti", "Sr", "Sr", "Sr", "Sr"], "cell": [[5.524, 0.0, 0.0], [0.0, 5.524, 0.0], [0.0, 0.0, 7.812]], "positions": [[1.2429, 1.5191, -0.195303], [4.0049, 1.2429, 0.195303], [1.5191, 4.2811, -0.195303], [4.2811, 4.0049, 0.195303], [0.276196, 0.0, 1.953], [2.485804, 2.762, 1.953], [1.2429, 1.5191, 4.101303], [4.0049, 1.2429, 3.710697], [1.5191, 4.2811, 4.101303], [4.2811, 4.0049, 3.710697], [-0.276196, 0.0, 5.859], [3.038196, 2.762, 5.859], [0.0, 0.0, 0.0], [2.762, 2.762, 0.0], [0.0, 0.0, 3.906], [2.762, 2.762, 3.906], [2.762, 0.0, 1.953], [0.0, 2.762, 1.953], [2.762, 0.0, 5.859], [0.0, 2.762, 5.859]]}, "structure_after_relaxing_A": {"symbols": ["O", "O", "O", "O", "O", "O", "O", "O", "O", "O", "O", "O", "Ti", "Ti", "Ti", "Ti", "Sr", "Sr", "Sr", "Sr"], "cell": [[5.524, 0.0, 0.0], [0.0, 5.524, 0.0], [0.0, 0.0, 7.806598]], "positions": [[1.380011, 1.382032, 7.718395], [4.142011, 1.379968, 0.088204], [1.381989, 4.144032, 7.718395], [4.143989, 4.141968, 0.088204], [0.123908, 0.000296, 1.95165], [2.638092, 2.762296, 1.95165], [1.380011, 1.382032, 3.991503], [4.142011, 1.379968, 3.815095], [1.381989, 4.144032, 3.991503], [4.143989, 4.141968, 3.815095], [5.400092, -0.000296, 5.854949], [2.885908, 2.761704, 5.854949], [0.0, -0.0, -0.0], [2.762, 2.762, -0.0], [0.0, -0.0, 3.903299], [2.762, 2.762, 3.903299], [2.764419, -0.000317, 1.95165], [-0.002419, 2.761683, 1.95165], [2.759581, 0.000317, 5.854949], [0.002419, 2.762317, 5.854949]]}}], "superlattice": {"thicknesses_A": {"K₀.₅Na₀.₅SbO₃": 21.6, "SrTiO₃": 25.4}, "atoms_held": [1, 3, 6, 8, 11, 14, 17, 20, 23, 26, 29, 31, 34, 36, 39, 42, 45, 48, 51, 53, 56, 59, 63, 66, 70, 73, 76, 79, 82, 85, 89, 92, 95, 98, 102, 105, 108, 111, 115, 118], "structure_before_relaxing_A": {"symbols": ["O", "O", "O", "O", "O", "O", "O", "O", "O", "O", "O", "O", "O", "O", "O", "O", "O", "O", "O", "O", "O", "O", "O", "O", "O", "O", "O", "O", "O", "O", "O", "O", "O", "Sb", "Sb", "Sb", "Sb", "Sb", "Sb", "Sb", "Sb", "Sb", "Sb", "Sb", "K", "K", "K", "Na", "Na", "Na", "K", "K", "Na", "Na", "Na", "O", "O", "O", "O", "O", "O", "O", "O", "O", "O", "O", "O", "O", "O", "O", "O", "O", "O", "O", "O", "O", "O", "O", "O", "O", "O", "O", "O", "O", "O", "O", "O", "O", "O", "O", "O", "O", "O", "O", "Ti", "Ti", "Ti", "Ti", "Ti", "Ti", "Ti", "Ti", "Ti", "Ti", "Ti", "Ti", "Ti", "Sr", "Sr", "Sr", "Sr", "Sr", "Sr", "Sr", "Sr", "Sr", "Sr", "Sr", "Sr", "Sr"], "cell": [[5.524, 0.0, 0.0], [0.0, 5.524, 0.0], [0.0, 0.0, 46.965337]], "positions": [[1.184198, 1.577803, 46.681373], [1.184198, 1.577803, 7.568361], [1.184198, 1.577803, 15.420686], [3.987895, 1.225893, 7.852326], [3.987895, 1.225893, 15.704651], [1.536105, 4.298107, -1e-06], [1.536105, 4.298107, 7.852324], [1.536105, 4.298107, 15.704649], [4.339802, 3.946197, 8.136289], [4.339802, 3.946197, 15.988614], [0.14879, 0.268087, 1.963081], [0.14879, 0.268087, 9.815406], [0.14879, 0.268087, 17.667731], [2.493908, 2.613235, 1.963081], [2.493908, 2.613235, 9.815406], [2.493908, 2.613235, 17.667731], [1.184198, 1.577803, 4.210126], [1.184198, 1.577803, 12.062451], [1.184198, 1.577803, 19.914776], [3.987895, 1.225893, 3.926161], [3.987895, 1.225893, 11.778486], [3.987895, 1.225893, 19.630811], [1.536105, 4.298107, 3.926164], [1.536105, 4.298107, 11.778489], [1.536105, 4.298107, 19.630814], [4.339802, 3.946197, 3.642199], [4.339802, 3.946197, 11.494524], [4.339802, 3.946197, 19.346849], [5.37521, 5.255913, 5.889244], [5.37521, 5.255913, 13.741569], [3.030092, 2.910765, 5.889244], [3.030092, 2.910765, 13.741569], [3.030092, 2.910765, 21.593894], [0.0, 0.0, -0.0], [0.0, 0.0, 7.852325], [0.0, 0.0, 15.70465], [2.762, 2.762, 7.852325], [2.762, 2.762, 15.70465], [0.0, 0.0, 3.926163], [0.0, 0.0, 11.778488], [0.0, 0.0, 19.630813], [2.762, 2.762, 3.926163], [2.762, 2.762, 11.778488], [2.762, 2.762, 19.630813], [2.805374, 5.480633, 1.963081], [2.805374, 5.480633, 9.815406], [2.805374, 5.480633, 17.667731], [0.057631, 2.704575, 1.963081], [0.057631, 2.704575, 9.815406], [0.057631, 2.704575, 17.667731], [2.718626, 0.043367, 5.889244], [2.718626, 0.043367, 13.741569], [5.466369, 2.819425, 5.889244], [5.466369, 2.819425, 13.741569], [5.466369, 2.819425, 21.593894], [1.380011, 1.382032, 23.45734], [1.380011, 1.382032, 31.263938], [1.380011, 1.382032, 39.070536], [4.142011, 1.379968, 23.633747], [4.142011, 1.379968, 31.440345], [4.142011, 1.379968, 39.246943], [4.142011, 1.379968, 0.088204], [1.381989, 4.144032, 23.45734], [1.381989, 4.144032, 31.263938], [1.381989, 4.144032, 39.070536], [4.143989, 4.141968, 23.633747], [4.143989, 4.141968, 31.440345], [4.143989, 4.141968, 39.246943], [4.143989, 4.141968, 0.088204], [0.123908, 0.000296, 25.497193], [0.123908, 0.000296, 33.303791], [0.123908, 0.000296, 41.110389], [2.638092, 2.762296, 25.497193], [2.638092, 2.762296, 33.303791], [2.638092, 2.762296, 41.110389], [1.380011, 1.382032, 27.537046], [1.380011, 1.382032, 35.343644], [1.380011, 1.382032, 43.150242], [4.142011, 1.379968, 27.360638], [4.142011, 1.379968, 35.167236], [4.142011, 1.379968, 42.973834], [1.381989, 4.144032, 27.537046], [1.381989, 4.144032, 35.343644], [1.381989, 4.144032, 43.150242], [4.143989, 4.141968, 27.360638], [4.143989, 4.141968, 35.167236], [4.143989, 4.141968, 42.973834], [5.400092, 5.523704, 21.593894], [5.400092, 5.523704, 29.400492], [5.400092, 5.523704, 37.20709], [5.400092, 5.523704, 45.013688], [2.885908, 2.761704, 29.400492], [2.885908, 2.761704, 37.20709], [2.885908, 2.761704, 45.013688], [0.0, 0.0, 23.545543], [0.0, 0.0, 31.352141], [0.0, 0.0, 39.158739], [2.762, 2.762, 23.545543], [2.762, 2.762, 31.352141], [2.762, 2.762, 39.158739], [2.762, 2.762, -0.0], [0.0, 0.0, 27.448842], [0.0, 0.0, 35.25544], [0.0, 0.0, 43.062038], [2.762, 2.762, 27.448842], [2.762, 2.762, 35.25544], [2.762, 2.762, 43.062038], [2.764419, 5.523683, 25.497193], [2.764419, 5.523683, 33.303791], [2.764419, 5.523683, 41.110389], [5.521581, 2.761683, 25.497193], [5.521581, 2.761683, 33.303791], [5.521581, 2.761683, 41.110389], [2.759581, 0.000317, 21.593894], [2.759581, 0.000317, 29.400492], [2.759581, 0.000317, 37.20709], [2.759581, 0.000317, 45.013688], [0.002419, 2.762317, 29.400492], [0.002419, 2.762317, 37.20709], [0.002419, 2.762317, 45.013688]]}, "structure_after_relaxing_A": {"symbols": ["O", "O", "O", "O", "O", "O", "O", "O", "O", "O", "O", "O", "O", "O", "O", "O", "O", "O", "O", "O", "O", "O", "O", "O", "O", "O", "O", "O", "O", "O", "O", "O", "O", "Sb", "Sb", "Sb", "Sb", "Sb", "Sb", "Sb", "Sb", "Sb", "Sb", "Sb", "K", "K", "K", "Na", "Na", "Na", "K", "K", "Na", "Na", "Na", "O", "O", "O", "O", "O", "O", "O", "O", "O", "O", "O", "O", "O", "O", "O", "O", "O", "O", "O", "O", "O", "O", "O", "O", "O", "O", "O", "O", "O", "O", "O", "O", "O", "O", "O", "O", "O", "O", "O", "Ti", "Ti", "Ti", "Ti", "Ti", "Ti", "Ti", "Ti", "Ti", "Ti", "Ti", "Ti", "Ti", "Sr", "Sr", "Sr", "Sr", "Sr", "Sr", "Sr", "Sr", "Sr", "Sr", "Sr", "Sr", "Sr"], "cell": [[5.524, 0.0, 0.0], [0.0, 5.524, 0.0], [0.0, 0.0, 46.965337]], "positions": [[1.352342, 1.420212, 46.735763], [1.184198, 1.577803, 7.568361], [1.184226, 1.576847, 15.420447], [3.987895, 1.225893, 7.852326], [3.991426, 1.230571, 15.710997], [1.455627, 4.181143, 46.873173], [1.536105, 4.298107, 7.852324], [1.530865, 4.293805, 15.704464], [4.339802, 3.946197, 8.136289], [4.335968, 3.949143, 15.984479], [0.13576, 0.245487, 1.980903], [0.14879, 0.268087, 9.815406], [0.153932, 0.273734, 17.670298], [2.589905, 2.653231, 1.961442], [2.493908, 2.613235, 9.815406], [2.480039, 2.616506, 17.670965], [1.171729, 1.590038, 4.198413], [1.184198, 1.577803, 12.062451], [1.195164, 1.568099, 19.949168], [3.977254, 1.214326, 3.925257], [3.987895, 1.225893, 11.778486], [3.91754, 1.131666, 19.683952], [1.546403, 4.312535, 3.90796], [1.536105, 4.298107, 11.778489], [1.629859, 4.367578, 19.708274], [4.351043, 3.94369, 3.660112], [4.339802, 3.946197, 11.494524], [4.397794, 3.889713, 19.30635], [5.379429, 5.254218, 5.896802], [5.37521, 5.255913, 13.741569], [3.02511, 2.910353, 5.890242], [3.030092, 2.910765, 13.741569], [2.986188, 2.896965, 21.568663], [0.016185, -0.007084, 0.032998], [0.0, 0.0, 7.852325], [-0.000162, -0.000651, 15.703469], [2.762, 2.762, 7.852325], [2.761099, 2.761779, 15.703626], [-0.001389, 0.000938, 3.939362], [0.0, 0.0, 11.778488], [0.007517, -0.018425, 19.633598], [2.76233, 2.76444, 3.924538], [2.762, 2.762, 11.778488], [2.783264, 2.754242, 19.633831], [2.803823, 5.492258, 1.905435], [2.805374, 5.480633, 9.815406], [2.809881, 5.471938, 17.661331], [0.041644, 2.712081, 1.955367], [0.057631, 2.704575, 9.815406], [0.066297, 2.690828, 17.619161], [2.716686, 0.043725, 5.886339], [2.718626, 0.043367, 13.741569], [5.462915, 2.819076, 5.886122], [5.466369, 2.819425, 13.741569], [5.5002, 2.791657, 21.793912], [1.364815, 1.395722, 23.414522], [1.380011, 1.382032, 31.263938], [1.374116, 1.38361, 39.054416], [4.117633, 1.359928, 23.607085], [4.142011, 1.379968, 31.440345], [4.142373, 1.373288, 39.227543], [4.096382, 1.325596, -0.076992], [1.400425, 4.165786, 23.550682], [1.381989, 4.144032, 31.263938], [1.384552, 4.151305, 39.088578], [4.127787, 4.157322, 23.732298], [4.143989, 4.141968, 31.440345], [4.15208, 4.14138, 39.257407], [4.246867, 4.036473, 0.132196], [0.124055, 0.067277, 25.495444], [0.123908, 0.000296, 33.303791], [0.119531, 0.044739, 41.113818], [2.637249, 2.695243, 25.495977], [2.638092, 2.762296, 33.303791], [2.648884, 2.716962, 41.098671], [1.386859, 1.376229, 27.569578], [1.380011, 1.382032, 35.343644], [1.395851, 1.363487, 43.175026], [4.148123, 1.385137, 27.39243], [4.142011, 1.379968, 35.167236], [4.163229, 1.391896, 43.016451], [1.379141, 4.140272, 27.50821], [1.381989, 4.144032, 35.343644], [1.369284, 4.130339, 43.082754], [4.141383, 4.145923, 27.335274], [4.143989, 4.141968, 35.167236], [4.13362, 4.158843, 42.923671], [5.364931, 5.325819, 21.568424], [5.401197, 5.504444, 29.401176], [5.400092, 5.523704, 37.20709], [5.404665, 5.417495, 45.016259], [2.885091, 2.781783, 29.401106], [2.885908, 2.761704, 37.20709], [2.878786, 2.845399, 45.002049], [-0.007355, 0.002551, 23.560656], [0.0, 0.0, 31.352141], [-0.000495, 0.004536, 39.134647], [2.755881, 2.776681, 23.560598], [2.762, 2.762, 31.352141], [2.76381, 2.757743, 39.173416], [2.777313, 2.749107, 0.07465], [-0.001199, 0.0038, 27.448847], [0.0, 0.0, 35.25544], [0.006687, -0.001937, 43.014073], [2.76163, 2.75614, 27.448914], [2.762, 2.762, 35.25544], [2.766477, 2.769496, 43.096016], [2.760395, 5.526443, 25.509586], [2.764419, 5.523683, 33.303791], [2.766, 5.526275, 41.099689], [5.521039, 2.760201, 25.468344], [5.521581, 2.761683, 33.303791], [5.525941, 2.762643, 41.102392], [2.747191, 0.022663, 21.754197], [2.760142, -0.002997, 29.399239], [2.759581, 0.000317, 37.20709], [2.765006, 0.000274, 44.968644], [0.002172, 2.764053, 29.393951], [0.002419, 2.762317, 37.20709], [-0.002615, 2.763837, 44.987677]]}}, "run_times": ["r²SCAN relaxation of a strained layer in the DFT code, 2 runs (20 atoms): 26 to 37 s each on 16 vCPUs (AMD EPYC).", "r²SCAN bands and permittivity of a strained layer in the DFT code (20 atoms): 126 s on 16 vCPUs (AMD EPYC).", "r²SCAN, HSE06, dielectric-dependent hybrid and spin–orbit levels of a strained layer in the DFT code, 2 runs (20 atoms): 81 to 86 s each on 16 vCPUs (AMD EPYC).", "r²SCAN relaxation of a strained layer in the DFT code, 2 runs (20 atoms): 23 to 38 s each on 16 vCPUs (AMD EPYC).", "r²SCAN bands and permittivity of a strained layer in the DFT code (20 atoms): 263 s on 16 vCPUs (AMD EPYC).", "r²SCAN relaxation of the superlattice (120 atoms): 272 s on 16 vCPUs (Intel Xeon)."]}